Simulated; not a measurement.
{"title": "Hydrogen abstraction by a radical, on α-cristobalite SiO₂(101) with 4.9 single silanols per nm²: first GaEt₃ binds at O–H and loses Et as C₂H₆; and in this step the radical NH₂ takes a hydrogen from the grafted group's Et", "sort": "hydrogen abstraction by a radical", "process": "Steps of this sort occur in a plasma's half-cycle of atomic layer deposition. These molecules and this surface are one of many combinations that were calculated for comparison, and need not be a working process.", "equation": "O–GaEt₂* + NH₂ → O–GaEt(CH₂CH₂)* + NH₃", "notation": "A star marks what is bound to the surface. The atoms before a grafted atom count the surface's hydrogens that its ligands have taken, and it may be bonded to more. Et is ethyl.", "surface": "α-cristobalite SiO₂(101) with 4.9 single silanols per nm², carrying the product of O–H* + GaEt₃ → O–GaEt₂* + C₂H₆. Its Ga atom is bonded to one O and one OH of the face's own", "molecules": ["GaEt₃, triethylgallium (TEGa)", "NH₂, amino radical"], "series": [{"series": "on several surfaces: first GaEt₃ binds at X–H and loses Et as C₂H₆; and in this step the radical NH₂ takes a hydrogen from the grafted group's Et", "what_changes": "the surface", "here": "α-cristobalite SiO₂(101) with 4.9 single silanols per nm²"}, {"series": "on α-cristobalite SiO₂(101) with 4.9 single silanols per nm²: first MEt₃ binds at O–H and loses Et as C₂H₆; and in this step the radical NH₂ takes a hydrogen from the grafted group's Et", "what_changes": "the central atom M", "here": "Ga"}, {"series": "on α-cristobalite SiO₂(101) with 4.9 single silanols per nm²: first GaL₃ binds at O–H and loses L as HL; and in this step the radical NH₂ takes a hydrogen from the grafted group's L", "what_changes": "the ligand L", "here": "Et"}, {"series": "on α-cristobalite SiO₂(101) with 4.9 single silanols per nm²: first GaEt₃ binds at O–H and loses Et as C₂H₆; and in this step the radical R takes a hydrogen from the grafted group's Et", "what_changes": "the radical R", "here": "NH₂"}], "method": {"slab": "The slab was cut from the bulk crystal, with two sheets of tetrahedra. Its lowest layers are held at the bulk's places, and their cut bonds are capped with H. Its top was annealed with the learned potential PET-MAD-S 1.6, and r²SCAN+rVV10 then chose among several forms. The cell has r²SCAN+rVV10's own lattice constants. For this record DFT relaxed all but the 40 held atoms of the slab's 126 (GaSi₃₂C₄H₂₅O₆₄), in a periodic cell of 12.86 by 12.86 Å at 99° (1.63 nm²) that is 25 Å high. Any DFT that went into making the slab beforehand, as for its lattice constants, was done in our DFT code, another plane-wave PAW code.", "dft": "Plane-wave PAW DFT in VASP 6.6.1, with a cutoff of 500 eV, the Γ point alone, Gaussian smearing of 0.01 eV and a dipole correction. Each gas is one molecule in a box, at the same cutoff. The PAW datasets are VASP's C_GW_new, Ga_d, H_GW, N_GW_new, O_GW_new and Si, whose projectors are applied in real space on slabs. Structures were converged on r²SCAN+rVV10's own forces, to 0.03 eV/Å unless a doubt says otherwise, by our optimiser, in which a learned potential only chooses the next point. Each energy is then a single point from a fresh start, with its total moment held at a whole number. Where a closed shell on a slab had orbitals that polarise easily, or a narrow gap, a start with opposed moments was tried too, and a triplet if that won, if the gap was narrow or, in r²SCAN+rVV10, if one atom had filled and empty levels close together. A molecule with a small gap was tried at other total moments. Other methods began from r²SCAN+rVV10's moments, and on a slab kept an open shell's total. The lowest state is given, and that search can miss a lower one. The values in HSE06-D3(BJ), rev-vdW-DF2 and RPBE are such single points on r²SCAN+rVV10's structures, and not those methods' own minima or saddles. RPBE has no dispersion term, so can put a state that dispersion binds, as it does a large adsorbed molecule, far too high. Short launches in RPBE start each run, seed its spins, and print the charges of r²SCAN+rVV10's orbitals, which they then hold still. Their energies and forces, of which VASP can warn, aren't used.", "search": "The radical was set down by rule at the 2 most open sites, and the path was sought in DFT from there, with no wider search. Each saddle has a negative curvature in DFT, and was followed down on both sides. Another path, or another reaction altogether, may exist.", "zero_point_terms": "They are harmonic, from the vibrations of 10 atoms at and around the reacting bonds, with all the others held. Each is for r²SCAN+rVV10's own states, and needn't suit a method whose value is between others. DFT's are from central differences of 0.03 Å, which soften the turning of an X–H, so that a free H₂'s or HF's reads up to about 200i cm⁻¹. "}, "known_errors": ["This sort of step hasn't been checked against measurements. Where 17 of our saddles' energies from the gas were set against experiments, mostly for small molecules on silicon and metals, r²SCAN+rVV10 was off by 0.38 eV on average (70% of their mean size), and too low in 16. On the same structures the error was 0.30 eV (55%) in rev-vdW-DF2, 0.28 eV (51%) in RPBE. These checks, and any counts of repeated searches, are from calculations in our DFT code, another code. On our DFT code's structures for 81 cases, VASP's barriers and energies differed from that code's by a mean 0.016 eV in r²SCAN+rVV10 (1.4% of their mean size), by 0.009 eV or less in HSE06-D3(BJ) and RPBE (under 1%), and by 0.031 eV in rev-vdW-DF2 (3%). In the 38 quickest of 64 cases that were repeated whole, r²SCAN+rVV10's values differed by a median 0.013 eV (1%). But three of those searches ended with another path or site, and had values up to fourfold, or 1.5 eV, apart.", "In our DFT code, a finer k-mesh moved barriers and reaction energies by under 0.01 eV on average (under 1%), and by 0.17 eV at most.", "Energies are electronic ones, extrapolated to no smearing, with no zero-point, thermal or entropy terms and no spin–orbit coupling. They hold for this slab and coverage, and the slab's size wasn't varied for this case."], "doubts": ["Some of these results are doubtful; see the notes after them."], "reacting_bonds": {"site_and_mechanism": "from a CH₃ bonded to one C", "bonds_to_form": ["N127–H116"], "bonds_to_break": ["C113–H116"]}, "outcome": "One saddle was found on the path. The path's largest rise is from the path's end to the products apart.", "values": [{"quantity": "barrier", "definition": "The energy of the saddle less that of the path's start.", "eV": {"r²SCAN+rVV10": 0.15, "HSE06-D3(BJ)": 0.21, "rev-vdW-DF2": -0.02, "RPBE": 0.02}, "agreement": "The slab's 3 methods with dispersion lie on both sides of zero, and span 0.23 eV, or 153% of r²SCAN+rVV10's value.", "zero_point_term_to_add_eV": {"r²SCAN+rVV10": -0.05}}, {"quantity": "saddle's energy from the gas", "definition": "The energy of the saddle less that of the reactants apart. It's negative where the saddle lies below the gas's level.", "eV": {"r²SCAN+rVV10": -0.41, "HSE06-D3(BJ)": -0.32, "rev-vdW-DF2": -0.55, "RPBE": -0.21}, "agreement": "The slab's 3 methods with dispersion agree on the sign, and span 0.23 eV, or 56% of r²SCAN+rVV10's value. RPBE, without dispersion, has the same sign as r²SCAN+rVV10.", "zero_point_term_to_add_eV": {"r²SCAN+rVV10": 0.04}}, {"quantity": "reverse barrier", "definition": "The energy of the saddle less that of the path's end.", "eV": {"r²SCAN+rVV10": 0.83, "HSE06-D3(BJ)": 0.88, "rev-vdW-DF2": 0.73, "RPBE": 0.74}, "agreement": "The slab's 3 methods with dispersion span 0.15 eV, or 18% of r²SCAN+rVV10's value.", "zero_point_term_to_add_eV": {"r²SCAN+rVV10": -0.08}}, {"quantity": "largest rise", "definition": "Each method's own largest rise from one state to a later one, between the reactants and the products, among the states that it calculated. In r²SCAN+rVV10 it's from the path's end to the products apart.", "eV": {"r²SCAN+rVV10": 0.69, "HSE06-D3(BJ)": 0.67, "rev-vdW-DF2": 0.67, "RPBE": 0.33}, "agreement": "The slab's 3 methods with dispersion span 0.02 eV, or 3% of r²SCAN+rVV10's value.", "zero_point_term_to_add_eV": {"r²SCAN+rVV10": -0.1}}, {"quantity": "adsorption energy", "definition": "The energy of the path's start less that of the reactants apart. It's negative where the gas binds, before it reacts. That state is only where the aimed path led, and no other place was searched.", "eV": {"r²SCAN+rVV10": -0.56, "HSE06-D3(BJ)": -0.53, "rev-vdW-DF2": -0.53, "RPBE": -0.23}, "agreement": "The slab's 3 methods with dispersion agree on the sign, and span 0.03 eV, or 5% of r²SCAN+rVV10's value. RPBE, without dispersion, has the same sign as r²SCAN+rVV10.", "zero_point_term_to_add_eV": {"r²SCAN+rVV10": 0.08}}, {"quantity": "reaction energy", "definition": "The energy of the products apart less that of the reactants apart. It's negative where the step releases energy. The surface after was relaxed from this path's end, and may not be in its lowest form.", "eV": {"r²SCAN+rVV10": -0.54, "HSE06-D3(BJ)": -0.53, "rev-vdW-DF2": -0.61, "RPBE": -0.62}, "agreement": "The slab's 3 methods with dispersion agree on the sign, and span 0.08 eV, or 15% of r²SCAN+rVV10's value. RPBE, without dispersion, has the same sign as r²SCAN+rVV10.", "zero_point_term_to_add_eV": {"r²SCAN+rVV10": 0.02}}, {"quantity": "reaction energy before anything leaves", "definition": "The energy of the path's end less that of the reactants apart.", "eV": {"r²SCAN+rVV10": -1.24, "HSE06-D3(BJ)": -1.2, "rev-vdW-DF2": -1.28, "RPBE": -0.95}, "agreement": "The slab's 3 methods with dispersion agree on the sign, and span 0.08 eV, or 6% of r²SCAN+rVV10's value. RPBE, without dispersion, has the same sign as r²SCAN+rVV10.", "zero_point_term_to_add_eV": {"r²SCAN+rVV10": 0.12}}, {"quantity": "desorption energy of what leaves", "definition": "The energy of the products apart less that of the path's end. It includes the surface's relaxation afterwards, and no barrier to it was searched for.", "eV": {"r²SCAN+rVV10": 0.69, "HSE06-D3(BJ)": 0.67, "rev-vdW-DF2": 0.67, "RPBE": 0.33}, "agreement": "The slab's 3 methods with dispersion agree on the sign, and span 0.02 eV, or 3% of r²SCAN+rVV10's value. RPBE, without dispersion, has the same sign as r²SCAN+rVV10.", "zero_point_term_to_add_eV": {"r²SCAN+rVV10": -0.1}}], "rate_constants": {"about": "log₁₀ of rates in s⁻¹ over one saddle at one site, by harmonic transition-state theory. Each takes its method's energies, and r²SCAN+rVV10's quantum vibrations of the atoms that the zero-point terms cover, with those under 50 cm⁻¹ raised to that. The spread is that of the methods with dispersion. It isn't the whole error, since tunnelling, other paths, anharmonic motion and the other atoms' entropy are left out. None is given where a barrier is too low for the theory, or from a molecule that the method binds by under 3kT. They haven't been checked against measurements, and aren't rates of growth or etching.", "tables": [{"of": "From the gas over the saddle. It's for a free site and an ideal gas at 1 Torr, and holds while adsorbed molecules mostly desorb again. None is given where they would mostly fill the site.", "rates": [{"celsius": 200, "log10_per_second": {"r²SCAN+rVV10": null, "HSE06-D3(BJ)": 5.1, "rev-vdW-DF2": null, "RPBE": 3.9}}, {"celsius": 300, "log10_per_second": {"r²SCAN+rVV10": null, "HSE06-D3(BJ)": 4.5, "rev-vdW-DF2": null, "RPBE": 3.5}}, {"celsius": 400, "log10_per_second": {"r²SCAN+rVV10": 4.8, "HSE06-D3(BJ)": 4.1, "rev-vdW-DF2": null, "RPBE": 3.3}}]}, {"of": "From the path's start over the saddle. The molecule can desorb instead, so this doesn't rank gases by how readily they react. Another stretch of the step rises by more than this barrier, so the whole step can be slower.", "rates": [{"celsius": 100, "log10_per_second": {"r²SCAN+rVV10": 10.3, "HSE06-D3(BJ)": 9.4, "rev-vdW-DF2": null, "RPBE": null}}, {"celsius": 200, "log10_per_second": {"r²SCAN+rVV10": 10.5, "HSE06-D3(BJ)": 9.8, "rev-vdW-DF2": null, "RPBE": null}}, {"celsius": 300, "log10_per_second": {"r²SCAN+rVV10": 10.6, "HSE06-D3(BJ)": 10.1, "rev-vdW-DF2": null, "RPBE": null}}, {"celsius": 400, "log10_per_second": {"r²SCAN+rVV10": 10.7, "HSE06-D3(BJ)": 10.2, "rev-vdW-DF2": null, "RPBE": null}}]}, {"of": "Backwards from the path's end over the saddle. The molecule can desorb instead, so this doesn't rank gases by how readily they react.", "rates": [{"celsius": 100, "log10_per_second": {"r²SCAN+rVV10": 1.6, "HSE06-D3(BJ)": 0.9, "rev-vdW-DF2": 2.9, "RPBE": 2.8}, "spread_in_decades": 2.0}, {"celsius": 200, "log10_per_second": {"r²SCAN+rVV10": 3.7, "HSE06-D3(BJ)": 3.1, "rev-vdW-DF2": 4.7, "RPBE": 4.6}, "spread_in_decades": 1.6}, {"celsius": 300, "log10_per_second": {"r²SCAN+rVV10": 5.0, "HSE06-D3(BJ)": 4.5, "rev-vdW-DF2": 5.8, "RPBE": 5.8}, "spread_in_decades": 1.3}, {"celsius": 400, "log10_per_second": {"r²SCAN+rVV10": 5.9, "HSE06-D3(BJ)": 5.5, "rev-vdW-DF2": 6.6, "RPBE": 6.6}, "spread_in_decades": 1.1}]}]}, "notes": ["A separate search over sites and conformers found no product of this equation alone that lies more than 0.05 eV below this path's.", "HSE06-D3(BJ)'s exact exchange is on VASP's coarser grid (PRECFOCK = Fast). "], "states": {"about": "All of these are r²SCAN+rVV10's, unless a key names another method. An atom's number is its place in the cell, and a bonded neighbour is any atom within about 1.3 times the sum of the covalent radii, which at a saddle can be a mere contact. Energies count from the surface before the step, with any arriving gas far away. An imaginary wavenumber is from DFT's curvature along a direction that the optimiser's model gave, so its size is roughly a lower limit. Stiff vibrations are the harmonic ones above 1300 cm⁻¹, of the atoms around the reacting bonds alone. An atom's moment is that within its Voronoi cell. A slab's gap and edges are those of the whole thin slab at its k-points, surface states and underside included, so they aren't the material's own. Where a molecule has no bound empty level, its LUMO is a state of its box. The dipole is the whole cell's, and is positive where its positive end is on top. Bader's charges are from VASP's smooth valence density, in basins that critic2 found, and in tests lay up to 0.23 e from those of our DFT code (about 6% of Si's, and 10% of H's). ", "in_order": [{"state": "the surface before the step", "is": "a minimum", "lengths_Å": {"C113–H116": 1.09}, "bonded_neighbours_Å": {"C113": "H115 1.09, H117 1.09, H116 1.09, C114 1.53", "H116": "C113 1.09"}, "bader_charges_e": {"C113": 0.11, "H116": 0.0}, "gap_eV": {"r²SCAN+rVV10": 4.67, "HSE06-D3(BJ)": 5.45}, "band_edges_from_the_vacuum_eV": {"r²SCAN+rVV10": {"highest_filled": -6.14, "lowest_empty": -1.47}, "HSE06-D3(BJ)": {"highest_filled": -6.72, "lowest_empty": -1.28}}, "dipole_e_Å": 0.04}, {"state": "the arriving gas", "is": "a molecule of NH₂", "stiff_vibrations_per_cm": [1527, 3339, 3430], "bonded_neighbours_Å": {"N127": "H128 1.03, H129 1.03"}, "bader_charges_e": {"N127": -0.76}, "moments_muB": {"molecule": 1.0, "N127": 0.86}, "homo_lumo_gap_eV": {"r²SCAN+rVV10": 3.94, "HSE06-D3(BJ)": 5.16}}, {"state": "the path's start", "is": "a minimum", "energy_eV": -0.56, "lengths_Å": {"N127–H116": 3.32, "C113–H116": 1.1}, "bonded_neighbours_Å": {"C113": "H115 1.09, H117 1.09, H116 1.10, C114 1.53", "H116": "C113 1.10", "N127": "H129 1.03, H128 1.03"}, "bader_charges_e": {"C113": 0.1, "H116": -0.01, "N127": -0.84, "sum over the atoms from the gas": 0.04}, "moments_muB": {"cell": 1.0, "N127": 0.85}, "gap_eV": {"r²SCAN+rVV10": 1.81, "HSE06-D3(BJ)": 2.85}, "dipole_e_Å": 0.15}, {"state": "the saddle", "is": "a saddle", "energy_eV": -0.41, "lengths_Å": {"N127–H116": 1.52, "C113–H116": 1.2}, "angles_deg": {"C113–H116–N127": 176}, "imaginary_wavenumber_per_cm": 389, "bonded_neighbours_Å": {"C113": "H117 1.09, H115 1.09, H116 1.20, C114 1.50", "H116": "C113 1.20", "N127": "H129 1.02, H128 1.02"}, "bader_charges_e": {"C113": -0.1, "H116": 0.17, "N127": -1.02}, "moments_muB": {"cell": 1.0, "N127": 0.53, "C113": 0.18}, "gap_eV": {"r²SCAN+rVV10": 1.82, "HSE06-D3(BJ)": 2.71}, "dipole_e_Å": 0.36}, {"state": "the path's end", "is": "a minimum", "energy_eV": -1.24, "lengths_Å": {"N127–H116": 1.02, "C113–H116": 2.54}, "bonded_neighbours_Å": {"C113": "H117 1.08, H115 1.09, C114 1.46", "H116": "N127 1.02", "N127": "H129 1.01, H128 1.02, H116 1.02"}, "bader_charges_e": {"C113": -0.16, "H116": 0.45, "N127": -1.24}, "moments_muB": {"cell": 1.0, "C113": 0.61}, "gap_eV": {"r²SCAN+rVV10": 2.34, "HSE06-D3(BJ)": 2.97}, "dipole_e_Å": 0.21}, {"state": "the surface after the step", "is": "a minimum", "stiff_vibrations_per_cm": [1425, 1459, 3035, 3106, 3127, 3228], "bonded_neighbours_Å": {"C113": "H117 1.08, H115 1.08, C114 1.46"}, "bader_charges_e": {"C113": -0.07}, "moments_muB": {"cell": 1.0, "C113": 0.64}, "gap_eV": {"r²SCAN+rVV10": 2.4, "HSE06-D3(BJ)": 3.02}, "band_edges_from_the_vacuum_eV": {"r²SCAN+rVV10": {"highest_filled": -4.2, "lowest_empty": -1.8}, "HSE06-D3(BJ)": {"highest_filled": -4.64, "lowest_empty": -1.62}}, "dipole_e_Å": 0.02}, {"state": "the leaving gas", "is": "a molecule of NH₃", "lengths_Å": {"N127–H116": 1.01}, "stiff_vibrations_per_cm": [1663, 1666, 3449, 3568, 3574], "bonded_neighbours_Å": {"H116": "N127 1.01", "N127": "H129 1.01, H116 1.01, H128 1.01"}, "bader_charges_e": {"H116": 0.42, "N127": -1.23}, "homo_lumo_gap_eV": {"r²SCAN+rVV10": 6.21, "HSE06-D3(BJ)": 6.76}}]}, "structures": {"about": "Positions in Å of the reacting groups and the atoms that hold them, with the vacuum along +z. The slab is periodic in its plane, so two bonded atoms may be printed a cell apart. The minima and saddles are r²SCAN+rVV10's.", "the path's start": "C113 1.15 8.92 15.85; C114 2.60 9.38 15.65; H115 0.56 9.07 14.94; H116 1.09 7.85 16.09; H117 0.66 9.47 16.65; N127 1.84 4.75 15.18; H128 2.51 5.46 14.87; H129 2.41 3.94 15.44", "the saddle": "C113 1.31 8.79 15.81; C114 2.69 9.32 15.59; H115 0.62 8.97 14.98; H116 1.32 7.59 15.86; H117 0.84 9.10 16.75; N127 1.42 6.07 15.86; H128 2.32 6.07 15.37; H129 1.66 5.95 16.85", "the path's end": "C113 1.29 8.90 15.90; C114 2.68 9.26 15.60; H115 0.59 8.70 15.09; H116 1.90 6.44 15.65; H117 0.88 9.03 16.89; N127 1.88 5.49 15.30; H128 2.45 5.48 14.46; H129 2.33 4.89 15.97"}, "notes_on_the_results": {"doubts": ["The radical takes a hydrogen bond from a surface OH at the path's start and at its top saddle. "]}, "run_times": ["search for the lowest product with the learned potential PET-MAD and D3(BJ), 2 runs (129 to 134 atoms): 610 to 920 s each on 16 vCPUs (AMD EPYC).", "first guesses at the step's saddles with the learned potential PET-MAD and D3(BJ) (134 atoms): 637 s on 16 vCPUs (AMD EPYC).", "relaxations with a learned potential, and not DFT (126 atoms): 57 s on one shared H100.", "checks of the proposed structures with the learned potential PET-MAD and D3(BJ) (134 atoms): 56 s on 8 vCPUs (AMD EPYC).", "r²SCAN+rVV10 relaxation in VASP, with the learned potential PET-MAD choosing the steps, 11 runs (112 to 126 atoms): 327 to 2,730 s each on 32 vCPUs (AMD EPYC, Intel Xeon).", "r²SCAN+rVV10 single point in VASP, after a rough start in RPBE, 14 runs (112 to 129 atoms): 256 to 1,170 s each on 32 vCPUs (AMD EPYC, Intel Xeon).", "r²SCAN+rVV10 relaxation of a molecule in VASP, with the learned potential PET-MAD choosing the steps, 4 runs (3 to 22 atoms): 166 to 7,018 s each on 8 vCPUs (AMD EPYC, Intel Xeon).", "r²SCAN+rVV10 single point of a molecule in VASP, after a rough start in RPBE, 3 runs (3 to 22 atoms): 122 to 327 s each on 8 vCPUs (AMD EPYC).", "r²SCAN+rVV10 search for saddles and their ends in VASP, with the learned potential PET-MAD choosing the steps (129 atoms): 11,545 s on 32 vCPUs (Intel Xeon).", "rev-vdW-DF2 single point of a molecule in VASP, after a rough start in RPBE, 2 runs (3 to 4 atoms): 32 to 164 s each on 8 vCPUs (AMD EPYC).", "RPBE single point of a molecule in VASP, after a rough start in RPBE, 2 runs (3 to 4 atoms): 17 to 84 s each on 8 vCPUs (AMD EPYC).", "HSE06-D3(BJ) single point of a molecule in VASP, after a rough start in RPBE, 2 runs (3 to 4 atoms): 28 to 76 s each on 8 vCPUs (AMD EPYC).", "rev-vdW-DF2 single point in VASP, after a rough start in RPBE, 5 runs (125 to 129 atoms): 353 to 523 s each on 16 vCPUs (AMD EPYC, Intel Xeon).", "RPBE single point in VASP, after a rough start in RPBE, 5 runs (125 to 129 atoms): 216 to 588 s each on 16 vCPUs (AMD EPYC, Intel Xeon).", "HSE06-D3(BJ) single point in VASP, after a rough start in RPBE, 5 runs (125 to 129 atoms): 555 to 973 s each on 32 vCPUs (AMD EPYC, Intel Xeon).", "r²SCAN+rVV10 force constants by finite differences in VASP, 5 runs (125 to 129 atoms): 3,421 to 13,625 s each on 32 vCPUs (AMD EPYC, Intel Xeon).", "r²SCAN+rVV10 force constants by finite differences in VASP, 2 runs (3 to 4 atoms): 494 to 2,277 s each on 8 vCPUs (AMD EPYC)."]}